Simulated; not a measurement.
{"formula": "Y4Ga2O9", "space_group": "Pbcn", "property": "electric field gradients and quadrupole couplings", "method": {"name": "r²SCAN", "program": "dft", "known_error": "In our tests on 74 crystals, 83 quadrupole couplings of various elements lay typically 10% from the measured ones, and within 25% four times in five, though small ones can be far off."}, "notes": ["The gradients are for atoms at rest. Vzz is the tensor's principal value of largest size. A coupling is the size of eQVzz/h, for the isotope's tabulated quadrupole moment Q (Stone, IAEA, INDC(NDS)-0833, 2021). A site's number counts its element's sites in the structure's order.", "The remaining notes are on the crystal's structure and ground state.", "The gap in r²SCAN is typically 20 to 30% too narrow, by our tests."], "caution": "The crystal's structure or ground state is in some doubt; see the notes after the results.", "values": {"sites": {"Y1": {"Vzz_1e21_V_per_m2": -10.2, "asymmetry": 0.5}, "Y2": {"Vzz_1e21_V_per_m2": -9.01, "asymmetry": 0.54}, "Ga": {"Vzz_1e21_V_per_m2": -3.29, "asymmetry": 0.48, "Vzz_axis": "at 19° to its shortest bond (to O)", "isotope": "69Ga", "quadrupole_coupling_size_MHz": 13.6, "highest_NQR_line_MHz": 7.05}, "O1": {"Vzz_1e21_V_per_m2": -2.65, "asymmetry": 0.37, "isotope": "17O", "quadrupole_coupling_size_MHz": 1.64, "highest_NQR_line_MHz": 0.48}, "O2": {"Vzz_1e21_V_per_m2": -0.82, "asymmetry": 0.56, "isotope": "17O", "quadrupole_coupling_size_MHz": 0.505, "highest_NQR_line_MHz": 0.144}, "O3": {"Vzz_1e21_V_per_m2": 4.16, "asymmetry": 0.07, "isotope": "17O", "quadrupole_coupling_size_MHz": 2.57, "highest_NQR_line_MHz": 0.771}, "O4": {"Vzz_1e21_V_per_m2": 5.8, "asymmetry": 0.13, "isotope": "17O", "quadrupole_coupling_size_MHz": 3.59, "highest_NQR_line_MHz": 1.07}, "O5": {"Vzz_1e21_V_per_m2": -6.82, "asymmetry": 0.78, "isotope": "17O", "quadrupole_coupling_size_MHz": 4.22, "highest_NQR_line_MHz": 1.16}}}, "structure": {"cell": {"a": 12.75, "b": 5.965, "c": 10.764}, "sites": [["Y", "8d", 0.0226, 0.2451, 0.0772], ["Y", "8d", 0.1231, 0.2466, 0.7126], ["Ga", "8d", 0.2418, 0.4498, 0.4652], ["O", "4c", 0, 0.4551, 0.25], ["O", "8d", 0.0316, 0.0987, 0.8744], ["O", "8d", 0.107, 0.4294, 0.5264], ["O", "8d", 0.1818, 0.0642, 0.1092], ["O", "8d", 0.2451, 0.3008, 0.8655]], "relaxed_in": "r²SCAN", "starting_structure": "a calculated one from the Alexandria database"}, "ground_state": {"method": "r²SCAN", "program": "dft", "energy_above_hull_meV_per_atom": 59, "magnetic_order": "none"}, "notes_on_the_results": {"notes": ["By Löwdin's projections, Ga's p orbital along the axis of Vzz holds 0.46 electrons, and the two across it 0.44 each on average. These counts move charge from anions to cations, so they compare only between sites with like neighbours, and to about 0.03 electron. In our tests an imbalance of under 0.2 electron followed the gradient poorly.", "The remaining notes are on the crystal's structure and ground state.", "Another structure of this formula, one from the Materials Project in space group P2_1/c, lies 29 meV per atom below the crystal."]}, "run_times": {"this_property": ["r²SCAN single point with electric field gradients (60 atoms, 60 k-points): 29 s on 16 vCPUs (Intel Xeon).", "r²SCAN single point (60 atoms, 60 k-points): 39 s on 16 vCPUs (AMD EPYC).", "Together these used 18 vCPU-minutes."]}}